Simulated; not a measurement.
{"formula": "BiVO4", "space_group": "Pbcn", "property": "band gap", "method": {"name": "HSE06, without phonons or spin–orbit coupling, but for the values that name the coupling", "program": "dft", "known_error": "In our tests on 25 oxides of early transition metals to which it gave 2 to 4 eV, HSE06 missed the measured gap, mostly an edge of absorption, by 0.4 eV on average, and was usually too wide."}, "notes": ["HSE06's band edges were sought on its k-mesh, at points where the ground state's bands lie at or near their edges, and where its own levels pointed to a narrower gap. So a place that symmetry doesn't fix is usually taken from those bands, and is only rough.", "The change that spin–orbit coupling makes to the gap is from HSE06 made self-consistent with it.", "Coordinates of k are in the reciprocal axes of the conventional cell.", "The remaining notes are on the crystal's structure and ground state.", "A real form can lie above another if it is made at high pressure or temperature. DFT can also misrank two forms, as r²SCAN puts rutile above anatase, and hcp Co above bcc."], "structure": {"cell": {"a": 5.023, "b": 11.979, "c": 5.307}, "sites": [["Bi", "4c", 0, 0.1148, 0.25], ["V", "4c", 0, 0.3935, 0.25], ["O", "8d", 0.1467, 0.3076, 0.0436], ["O", "8d", 0.2442, 0.0343, 0.9154]], "relaxed_in": "r²SCAN", "starting_structure": "a measured one from the Crystallography Open Database"}, "values": {"band_gap_eV": 3.73, "gap_type": "direct", "valence_top_at": "near k = (0.46, 0, 0)", "conduction_bottom_at": "near k = (0.46, 0, 0)", "least_direct_gap_eV": 3.73, "band_gap_with_spin_orbit_eV": 3.49, "least_direct_gap_with_spin_orbit_eV": 3.49}, "ground_state": {"method": "r²SCAN", "program": "dft", "energy_above_hull_meV_per_atom": 8, "band_gap_eV": 2.79, "band_gap_with_spin_orbit_eV": 2.63, "magnetic_order": "none"}, "notes_on_the_results": {"notes": ["The remaining notes are on the crystal's structure and ground state.", "The crystal lies 8 meV per atom above another structure of this formula, one from the Materials Project in space group I4_1/a."]}, "run_times": {"this_property": ["HSE06 single point with band energies, 2 runs (24 atoms): 23 s (18 k-points, bands at 3 k-points) and 46 s (36 k-points, bands at 6 k-points) on 16 vCPUs.", "HSE06+SOC single point with band energies (24 atoms, 18 k-points, bands at 3 k-points): 78 s on 32 vCPUs (AMD EPYC).", "Together these used 60 vCPU-minutes."]}}